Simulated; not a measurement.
{"step": "cyclo[C(CH3)CCCHCH(O)]* + O* → cyclo[C(CH2)CCCHCH(O)]* + OH*", "face": "Ir(100)", "about": "Part of a network of reactions for the thermal atomic layer deposition of Ir on itself. The slab was cut from the crystal at rev-vdW-DF2's lattice (a = 3.859 Å), and is 7.7 Å thick, with its lowest 60% of atoms held. In rev-vdW-DF2 its surface energy is 22% above that of the lowest face that was tried, (111). In rev-vdW-DF2's tests of this slab with Cl, CO and an adatom, a finer k-mesh than the energies' moved an energy of adsorption by up to 0.009 eV (0.5%), a wider cell (where the site was the same) by 0.02 eV (0.9%), and more held layers by 0.06 eV (3.3%), where the percentages are of those energies' mean size. This face is as it was cut. A real clean Ir(100) takes on a denser, nearly hexagonal top layer, which many adsorbates undo, and which wasn't calculated.", "method": "Plane-wave PAW DFT in our DFT code. rev-vdW-DF2 made the structures and vibrations, from starts that learned potentials proposed, and r²SCAN+rVV10, optB88-vdW and RPBE are single points on those structures. optB88-vdW is close kin to rev-vdW-DF2, so their agreement shows little, and RPBE has no dispersion, so it binds large fragments too weakly. A star marks what is adsorbed. Each fragment is alone in its cell on a clean face, where a film that grows is crowded and rough. Energies are electronic, with no zero-point energy unless they say so. The slab is Ir80, with its lowest 48 atoms held, in a cell of 1.19 nm² by 25 Å, with a dipole correction. Its k-mesh is 2×2 shifted for structures and 3×3 shifted for energies, which are extrapolated from a Gaussian smearing of 0.2 eV. Each energy had a search for lower electronic states. rev-vdW-DF2's also tested for a magnet, and the other methods have spin only where it found one. Wavenumbers are with the slab held still, so by the reduced mass the stretch of a bond to one of its atoms is too low, by up to about half where that atom is much the lighter. Reactants and products are each at their lowest found, and apart, from runs that aren't among those timed here. Atoms count as bonded within 1.22 times the sum of their covalent radii plus 0.1 Å, and hollows of different stacking aren't told apart.", "search": "The learned potential PET-MAD began 18 scans and 40 guesses with the bonds half made, and refined the lowest, which it also tried at 24 other places. Another learned potential climbed from 32 copies of the lowest tops. DFT tried 1 of the lowest paths, and a lower one may exist. Moves between sites and conformers are taken to be faster than the step. One calculator jumped between all these structures, which is the likely cause of any warning on its trajectory's energy.", "known_errors": ["Against 15 barriers of small molecules on Ru, Rh, Ir and NiAl, derived from measurements (three are those of functionals that match molecular beams, one of them RPBE), the mean absolute error was 0.41 eV (46% of the mean size) in rev-vdW-DF2, 0.50 (55%) in r²SCAN+rVV10, 0.35 (39%) in optB88-vdW and 0.16 (18%) in RPBE. On average rev-vdW-DF2 put the 7 from the gas 0.56 eV (77%) too low, the 5 splittings on the surface 0.29 eV (31%) too low and the 3 recombinations 0.28 eV (22%) too high. In rev-vdW-DF2, 29 differences between them of over 0.2 eV (0.87 on average) were 58% off, and 86% had the right sign. So rev-vdW-DF2 missed our pass mark (0.2 eV and 25%, with differences under 50% off and 85% right in sign). RPBE met it. Trends between faces are barely tested. No measured case had a halogen, a precursor or a large ligand, or was on Mo or a silicide.", "A random 162 steps were searched again on PET-MAD alone, about three times as hard and from another seed. In rev-vdW-DF2 its top was over 0.1 eV lower (about 14% of a typical barrier) in 24, and that much higher in 11. Only 10 of the lower ones were converged saddles that lead to the products, and those were at most 0.5 eV lower.", "As a test of the program alone, VASP made r²SCAN+rVV10 single points on the same structures for 1099 steps of smaller fragments without spin. Its barriers differed from our DFT code's by a mean 0.004 eV (0.6% of their mean size), and by at most 0.03."], "outcome": "The top is a saddle that was converged on DFT's forces, with a negative curvature along its mode. DFT relaxations from its two sides gave the structures before and after it. Those could stop at 0.05 eV/Å, so either may be a shelf and no true minimum.", "top_above_the_reactants_eV": {"rev-vdW-DF2": 1.01, "r²SCAN+rVV10": 1.07, "optB88-vdW": 1.05, "RPBE": 1.1, "range": "0.09 eV, 9% of their mean size (0.06 eV without RPBE)"}, "reaction_energy_eV": {"rev-vdW-DF2": -0.08, "r²SCAN+rVV10": -0.14, "optB88-vdW": -0.02, "RPBE": -0.02, "range": "0.12 eV, of values near zero (0.12 eV without RPBE)", "signs": "too near zero to tell"}, "rates": {"about": "By transition-state theory, at kT/h over the highest in free energy of the top and the two sides, with no tunnelling, diffusion or count of equivalent paths. Where two fragments meet, a constant is per site, and is to be multiplied by both coverages. The adsorbate's atoms vibrate harmonically on a rigid slab, with imaginary modes and those under 50 cm⁻¹ raised to that, which understates the entropy of what is loosely bound.", "°C": [200, 300, 400], "forward": {"rev-vdW-DF2_zero_point_change_to_the_top_eV": -0.15, "rev-vdW-DF2_prefactor_over_the_top_at_300_°C_per_s": "3.4e+12", "log10_rate_constant_per_s": {"rev-vdW-DF2": [3.3, 4.9, 6.1], "r²SCAN+rVV10": [2.7, 4.4, 5.7], "optB88-vdW": [2.8, 4.6, 5.8], "RPBE": [2.3, 4.1, 5.4], "range": [1.0, 0.8, 0.7], "range_without_RPBE": [0.6, 0.5, 0.4]}}, "backward": {"rev-vdW-DF2_zero_point_change_to_the_top_eV": -0.14, "rev-vdW-DF2_prefactor_over_the_top_at_300_°C_per_s": "5.0e+12", "log10_rate_constant_per_s": {"rev-vdW-DF2": [2.6, 4.4, 5.6], "r²SCAN+rVV10": [1.3, 3.3, 4.7], "optB88-vdW": [2.7, 4.4, 5.7], "RPBE": [2.2, 4.1, 5.4], "range": [1.4, 1.1, 1.0], "range_without_RPBE": [1.4, 1.1, 1.0]}}}, "in_rev-vdW-DF2": {"apart": {"cyclo[C(CH3)CCCHCH(O)]*": "C to 1 Ir (×2); C to 2 Ir (×2); O to 2 Ir", "O*": "O to 2 Ir", "cyclo[C(CH2)CCCHCH(O)]*": "C to 1 Ir (×3); C to 2 Ir (×2); O to 1 Ir", "OH*": "O to 2 Ir"}, "along_the_path": {"before": {"eV_against_the_top_on_the_structures_mesh": -0.92, "parting_C1–H2_Å": 1.1, "forming_H2–O13_Å": 2.36, "bonded": "C to 1 Ir (×2); C to 2 Ir (×2); O to 2 Ir (×2)"}, "top": {"eV_against_the_top_on_the_structures_mesh": 0.0, "parting_C1–H2_Å": 1.43, "forming_H2–O13_Å": 1.17, "bonded": "C to 1 Ir (×2); C to 2 Ir (×2); O to 2 Ir (×2)"}, "after": {"eV_against_the_top_on_the_structures_mesh": -0.22, "parting_C1–H2_Å": 2.03, "forming_H2–O13_Å": 0.99, "bonded": "C to 1 Ir (×2); C to 2 Ir (×2); O to 2 Ir (×2)"}}, "at_the_top": {"bonds_to_the_slab_Å": {"C5–Ir(s)": [2.23], "C6–Ir(s)": [2.08, 2.12], "C7–Ir(s)": [2.06, 2.16], "C8–Ir(s)": [2.1], "O12–Ir(s)": [2.19, 2.22], "O13–Ir(s)": [2.03, 2.04]}, "own_bonds_Å": {"C1–C5": 1.42, "C5–C6": 1.49, "C6–C7": 1.46, "C7–C8": 1.47, "C5–C10": 1.55, "C8–C10": 1.54, "C10–O12": 1.49, "H2–O13": 1.17}, "bader_charge_e": -1.46, "bader_charges_e": {"C1": -0.13, "C5": -0.07, "C6": -0.24, "C7": -0.22, "C8": -0.1, "C10": 0.41, "O12": -0.87, "O13": -0.87}, "work_function_eV": {"clean": 5.81, "with_it": 5.12}, "d_band_centre_of_the_bonded_atoms_when_clean_eV": -2.02, "largest_move_of_a_slab_atom_Å": 0.15, "wavenumbers_cm-1": "1294i 159 192 225 241 299 307 338 380 415 441 466 497 539 562 596 616 678 764 766 825 863 912 948 993 1017 1129 1144 1159 1178 1229 1254 1280 1341 1433 2940 2991 3075 3085", "structure_Å": "C1 0.00 0.00 2.95; H2 0.80 0.91 2.19; H3 0.68 -0.11 3.80; H4 -0.84 0.69 3.10; C5 -0.26 -1.18 2.20; C6 -1.50 -1.61 1.50; C7 -1.54 -3.07 1.49; C8 -0.29 -3.59 2.04; H9 -0.20 -4.54 2.57; C10 0.64 -2.42 2.43; H11 0.96 -2.49 3.48; O12 1.95 -2.38 1.71; O13 1.11 1.82 1.52; Ir(s) -0.18 -0.95 -0.02; Ir(s) -2.93 -0.94 0.14; Ir(s) -2.94 -3.73 0.13; Ir(s) -0.17 -3.77 -0.04; Ir(s) 2.49 -3.74 0.08; Ir(s) 2.50 -0.99 0.08; Ir(s) 2.57 1.76 0.10; Ir(s) -0.27 1.79 0.02"}}, "run_times": ["a search for a fragment's poses with the learned potential PET-MAD (92 atoms): 716 s on 16 vCPUs (AMD EPYC).", "a search for a step's saddles with the learned potential PET-MAD (93 atoms): 2,310 s on 16 vCPUs (Intel Xeon).", "rev-vdW-DF2 search for a saddle and its ends in our DFT code, with the learned potential PET-MAD choosing the steps (93 atoms): 466 s on 16 vCPUs (AMD EPYC).", "rev-vdW-DF2 relaxation of a slab in our DFT code (80 atoms): 58 s on 16 vCPUs (Intel Xeon).", "rev-vdW-DF2 single point on a slab in our DFT code, with a search for lower electronic states, 3 runs (80 to 93 atoms): 29 to 851 s each on 16 vCPUs (AMD EPYC, Intel Xeon).", "r²SCAN+rVV10 single point on a slab in our DFT code, with a search for lower electronic states, 2 runs (80 to 93 atoms): 193 to 245 s each on 16 vCPUs (AMD EPYC).", "optB88-vdW single point on a slab in our DFT code, with a search for lower electronic states, 2 runs (80 to 93 atoms): 49 to 195 s each on 16 vCPUs (AMD EPYC, Intel Xeon).", "RPBE single point on a slab in our DFT code, with a search for lower electronic states, 2 runs (80 to 93 atoms): 56 to 67 s each on 16 vCPUs (AMD EPYC).", "searches for saddles and their ends with a learned potential, and not DFT (93 atoms): 15 s on one shared H100.", "rev-vdW-DF2 force constants of an adsorbate by finite differences in our DFT code, 3 runs (93 atoms): 682 to 774 s each on 16 vCPUs (AMD EPYC, Intel Xeon)."]}